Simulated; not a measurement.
{"formula": "BaAg6Cl12", "space_group": "R-3", "property": "electric field gradients and quadrupole couplings", "method": {"name": "r²SCAN+rVV10", "program": "dft", "known_error": "In our tests on 74 crystals, 83 quadrupole couplings of various elements lay typically 10% from the measured ones, and within 25% four times in five, though small ones can be far off."}, "notes": ["The gradients are for atoms at rest. Vzz is the tensor's principal value of largest size. A coupling is the size of eQVzz/h, for the isotope's tabulated quadrupole moment Q (Stone, IAEA, INDC(NDS)-0833, 2021). A site's number counts its element's sites in the structure's order."], "caution": "Some of these results are doubtful; see the notes after them.", "structure": {"cell": {"a": 14.157, "c": 7.771}, "sites": [["Ag", "18f", 0.0199, 0.5079, 0.2482], ["Ba", "3a", 0, 0, 0], ["Cl", "18f", 0.0199, 0.7912, 0.8898], ["Cl", "18f", 0.0313, 0.8364, 0.3483]], "relaxed_in": "r²SCAN+rVV10", "starting_structure": "a calculated one from the Alexandria database"}, "values": {"sites": {"Ag": {"Vzz_1e21_V_per_m2": -1.26, "asymmetry": 0.44}, "Ba": {"Vzz_1e21_V_per_m2": 10.6, "asymmetry": 0.0, "isotope": "137Ba", "quadrupole_coupling_size_MHz": 60.4, "highest_NQR_line_MHz": 30.2}, "Cl1": {"Vzz_1e21_V_per_m2": 14.9, "asymmetry": 0.24, "Vzz_axis": "at 25° to its shortest bond (to Ag)", "isotope": "35Cl", "quadrupole_coupling_size_MHz": 29.4, "highest_NQR_line_MHz": 14.8}, "Cl2": {"Vzz_1e21_V_per_m2": -12.2, "asymmetry": 0.74, "Vzz_axis": "at 85° to its shortest bond (to Ag)", "isotope": "35Cl", "quadrupole_coupling_size_MHz": 24.1, "highest_NQR_line_MHz": 13.1}}}, "ground_state": {"method": "r²SCAN+rVV10", "program": "dft", "energy_above_hull_meV_per_atom": 27, "magnetic_order": "none"}, "notes_on_the_results": {"notes": ["By Löwdin's projections, Cl1's p orbital along the axis of Vzz holds 1.69 electrons, and the two across it 1.90 each on average; Cl2's p orbital along the axis of Vzz holds 1.95 electrons, and the two across it 1.77 each on average. These counts move charge from anions to cations, so they compare only between sites with like neighbours, and to about 0.03 electron. In our tests such counts followed large changes of a gradient, but not always those of about 10%.", "At Ag and Ba, a coarser mesh of k-points may change the gradient by up to a quarter, or by 0.04 × 10²¹ V/m² where it is small.", "The remaining notes are on the crystal's structure and ground state.", "By the formula's charges, there are holes on its Ag or its anions, which r²SCAN+rVV10 may spread too far. So the real crystal may have moments or a gap, as most other salts with such holes do in our calculations."]}, "run_times": {"this_property": ["r²SCAN+rVV10 single point with electric field gradients, 2 runs (19 atoms): 29 s (224 k-points) and 51 s (8×8×8 k-mesh) on 16 vCPUs (Intel Xeon).", "r²SCAN+rVV10 single point (19 atoms, 224 k-points): 36 s on 16 vCPUs (Intel Xeon).", "Together these used 31 vCPU-minutes."]}}